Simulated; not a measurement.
{"formula": "HgCr2S4", "space_group": "Fd-3m", "property": "relaxed structure and ground state", "method": {"name": "vdW-DF-cx", "program": "VASP 6.6.1", "in_general": "The crystal is relaxed with density functional theory in VASP, a plane-wave PAW code, using vdW-DF-cx, a nonlocal van der Waals functional, with spin. DFT starts from a learned potential's guess (PET-MAD or PET-OMat) where that lies near the starting structure, and from the starting structure too where the guess goes far. A few collinear magnetic orders are tried wherever a moment survives, and the relaxation keeps the starting symmetry unless such an order lowers it. All this is at 0 K, for perfectly ordered crystals, without zero-point energy, spin–orbit coupling or a Hubbard U. VASP gives the energies, forces and stresses, and our own optimiser moves the atoms and the cell, with the stress corrected for the finite cutoff.", "caveats": ["This functional's exchange is a GGA's, which makes a magnetic insulator's gap far too narrow, or closes it. In our test rev-vdW-DF2 gave NiCl₂ 1.0 eV, where HSE06 gave 4.2.", "The ground state's runs didn't search the filling of the open d or f shell, so a state of lower energy, perhaps with a gap, may have been missed."]}, "notes": ["This functional's exchange is a GGA's, which makes a magnetic insulator's gap far too narrow, or closes it. In our test rev-vdW-DF2 gave NiCl₂ 1.0 eV, where HSE06 gave 4.2."], "values": {"volume_Å3_per_atom": 19.01, "density_g_per_cm3": 5.4, "formation_energy_eV_per_atom": -0.605, "band_gap_eV": 0.0, "magnetic_order": "ferromagnetic", "net_spin_moment_μB_per_formula_unit": 6.0, "largest_atomic_spin_moment_μB": 2.69}, "structure": {"origin_choice": 2, "cell": {"a": 10.211}, "sites": [["Hg", "8a", 0.125, 0.125, 0.125], ["Cr", "16d", 0.5, 0.5, 0.5], ["S", "32e", 0.2664, 0.2664, 0.2664]], "relaxed_in": "vdW-DF-cx", "starting_structure": "a calculated one from the Materials Project", "before_relaxation": {"space_group": "Fd-3m", "origin_choice": 2, "cell": {"a": 10.3}, "sites": [["Hg", "8a", 0.125, 0.125, 0.125], ["Cr", "16d", 0.5, 0.5, 0.5], ["S", "32e", 0.2659, 0.2659, 0.2659]]}}, "notes_on_the_results": {"notes": ["Relaxed HgCr₂S₄: space group Fd-3m, 14 atoms in the primitive cell, 19.01 Å³ per atom, 5.40 g/cm³", "Neighbours: Hg has 4 S at 2.50 Å [HgS₄ tetrahedron]. Cr has 6 S at 2.40 Å [CrS₆ octahedron, angles 82 to 98°]. S has 3 Cr at 2.40 Å and 1 Hg at 2.50 Å. The shortest Cr–Cr distance is 3.61 Å.", "Formation energy: −0.605 eV per atom, from β-Hg (space group I4/mmm; vdW-DF-cx puts this form 13 meV per atom lower than α-Hg), antiferromagnetic bcc Cr (space group Im-3m) and orthorhombic S₈ (space group Fddd).", "Magnetism: ferromagnetic, with a net moment of 6.00 μB per formula unit (μ₀M = 0.525 T). The moments within atomic spheres, whose radii are about 0.4 of each atom's shortest bond and so grow with it, are Cr 2.69, S −0.05 μB.", "This is the lowest state found from five collinear starts. On the structure relaxed from parallel spins, rougher runs with fewer k-points give the states these energies in meV per Cr, by the share of Cr–Cr pairs that are opposed: parallel, 0; 1/3 at 3.61 Å and 2/3 at 6.25 Å, +7.9; 2/3 at 3.61 Å and 1/3 at 6.25 Å, +38; 2/3 at 3.61 Å and 2/3 at 6.25 Å, +51. With each relaxed and with the full k-points, the best other state lies 6.2 meV per Cr higher. The gap depends on that small lead: on the k-points of the final runs in vdW-DF-cx, the opposed order at +6.2 meV per Cr has a gap of about 0.6 eV, where this one has none. The list leaves out the state without moments, which lies at +1260.", "Band gap (vdW-DF-cx): none, as the valence and conduction bands overlap, by at least 0.26 eV. The density of states at the Fermi level, averaged over about 0.1 eV, is 0.04 per eV per atom. Its spin polarisation is 67%, in favour of the majority spin. It only just counts as a half-metal: the majority spin has a gap of 0.78 eV, with the Fermi level 0.10 eV above the gap's lower edge. But the average reaches an edge of that gap, so the polarisation isn't a half-metal's 100% in the other spin, and the crystal may only be near one."]}, "run_times": {"this_calculation": ["VASP, vdW-DF-cx single point, 6 runs (14 atoms): from 37 s (16 k-points, spin-polarised, light settings) to 4.0 min (6×6×6 k-mesh, spin-polarised) on 16 vCPUs, summing to 13 min.", "VASP, vdW-DF-cx single point, 3 runs (28 atoms, spin-polarised): from 5.8 min (54 k-points, light settings) to 11 min (108 k-points) on 32 vCPUs, summing to 24 min.", "The learned potential PET-OMat, finite-difference Hessian to precondition DFT's relaxation, 2 runs: 10 s (14 atoms) and 10 s (28 atoms) on 4 vCPUs (AMD EPYC).", "VASP, vdW-DF-cx relaxation (14 atoms, 4×4×4 k-mesh, spin-polarised, 3 steps): 6.4 min on 16 vCPUs (Intel Xeon).", "VASP, vdW-DF-cx relaxation (28 atoms, 36 k-points, spin-polarised, 4 steps): 19 min on 32 vCPUs (AMD EPYC).", "VASP, vdW-DF-cx single point with band energies (14 atoms, 6×6×6 k-mesh, bands at 88 k-points, spin-polarised): 14 min on 16 vCPUs (Intel Xeon).", "Together these used 32 vCPU-hours."]}}